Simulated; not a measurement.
{"material": "amorphous SiO₂/largely crystalline HfO₂ with an oxide layer of 50% Lu and 50% Nb", "family": "dipole layers between amorphous silica and largely crystalline hafnia", "design": {"dopant": "Nb", "codopant": "Lu", "share": 50}, "added_cations_1e14_per_cm2": {"Lu": 3.63, "Nb": 3.63}, "method": "Learned potentials made this structure. NEP89 quenched the two films, and PET-MAD relaxed them, and then, with every mass set to 25 u, melted the middle of the stack at 5000 K, held it at 3200 K for 4.5 ps, cooled it to 1400 K in 9 ps and then to 100 K, and relaxed it. r²SCAN at 500 eV (PAW, Γ point, dipole correction) then relaxed it for up to 12 steps, towards 0.12 eV/Å. Atoms tagged 0 stayed where the potentials put them, and those tagged 2 moved as one body. The undoped stacks' and crystalline oxides' values were calculated beforehand in the DFT code, with the same PAW files. A threshold shift is the vacuum step of a blank, which is the same stack with a layer of HfO₂, less this stack's.", "check_against_measurements": "This method missed its check: for six elements, differences between mean shifts were 0.32 V off, where 0.25 was allowed and predicting no change gives 0.44. That supports a large change's direction, and not its size. The other quantities are unchecked. No measured shift was compared for Lu. No measured shift was compared for Nb.", "limits": "There is no silicon channel, gate metal or fixed charge, and the layer was put at the interface by hand. The potentials have no explicit long-range electrostatics. PET-MAD's energies favour large dipoles more than r²SCAN's do, so it probably exaggerates differences between layers. The slab's free faces can set its gap. The melt's height is fixed by an assumed volume for each oxide, which the added thickness mostly repeats.", "note": "This is one small glass. Its step scatters from glass to glass by 0.6 to 1.2 V, depending on the layer, so only the mean of many is a prediction. A state's shares are as the DFT code divides it among the atoms, and another division would give other shares.", "zero_of_the_shifts": "The blank only adds HfO₂ to HfO₂, which should shift nothing, yet its vacuum step lies 0.26 ± 0.05 V from that of the stack with no layer, for an unknown cause. So the zero of these shifts is unsure by about that much, and those from the blank were mostly more negative than the measured ones.", "threshold_shift_of_all_cells_V": {"mean": 0.104, "standard_error": 0.074, "cells": 128, "mean_from_the_stack_with_no_layer": 0.369}, "r2SCAN": {"vacuum_step_hafnia_less_silica_eV": -2.753, "slab_gap_eV": 3.078, "highest_filled_state_shares": {"O": 0.97, "Si": 0.03, "Hf": 0.0, "Lu": 0.0, "Nb": 0.0}, "lowest_empty_state_shares": {"O": 0.34, "Si": 0.0, "Hf": 0.07, "Lu": 0.01, "Nb": 0.58}, "threshold_shift_V": 1.058, "largest_force_left_eV_per_angstrom": 0.109, "dopants": {"Lu": {"effective_coordination_number": 4.94, "oxygen_bond_angstrom": 2.204, "share_of_its_oxygens_on_Si": 0.22, "share_of_its_oxygens_on_Hf": 0.5}, "Nb": {"effective_coordination_number": 4.14, "oxygen_bond_angstrom": 1.895, "share_of_its_oxygens_on_Si": 0.11, "share_of_its_oxygens_on_Hf": 0.53}}, "Si_O_Si_bridges": 44, "oxygens_on_one_Si": 8, "O_O_bonds": 0}, "structure_from_the_learned_potentials": {"cell_angstrom": [10.5, 10.5, 29.0], "elements": "O O O O O Si Si O O O O O O O Si O O Si O O O Si Si Si Si O O Si O O O Si O Si O O O O O O O Si O O O Si O Si O O Si Si O O Si O Si O O Si Si O O O Si O Si O O Si O Si O O O O Hf Hf O Hf Hf O O O O O O O O Hf O O Hf Hf O Hf O Hf Hf O O O Hf O Hf Hf O Hf O Hf O O O O Hf O Hf Hf O Hf O Hf O Hf O O O O O O O O O O O O O O O Hf Hf Hf O O O O Lu O O Lu O O O O Nb Nb Nb Nb Lu O O O O O O O O Lu", "tags": "000100001100000111100001011101001111100100100110101111101101001110011110211212212211111222212122211111211222112122121222111211122212112221212112111111111111111111111111", "positions_angstrom": [[8.595, 2.858, 5.009], [7.49, 2.323, 7.319], [4.572, 2.184, 7.604], [0.003, 6.992, 11.609], [8.938, 7.068, 8.26], [7.246, 3.088, 5.91], [4.482, 1.883, 6.014], [7.182, 4.684, 6.193], [7.345, 3.628, 11.494], [5.292, 10.423, 8.908], [0.291, 10.341, 7.674], [3.583, 8.041, 5.557], [9.866, 8.601, 5.967], [5.073, 6.066, 6.121], [10.054, 2.414, 5.611], [10.002, 4.454, 11.321], [2.038, 5.244, 11.834], [4.702, 1.465, 9.041], [3.201, 0.895, 9.448], [5.875, 2.416, 5.33], [7.478, 7.368, 6.159], [3.532, 6.531, 6.161], [8.811, 2.454, 8.241], [3.738, 9.841, 9.167], [6.568, 6.095, 6.696], [8.688, 3.722, 9.197], [0.117, 1.245, 11.571], [0.982, 2.754, 15.102], [2.935, 6.519, 7.682], [3.379, 4.673, 9.656], [10.207, 0.818, 5.273], [3.209, 9.513, 6.145], [3.058, 7.718, 13.264], [9.806, 7.841, 12.808], [7.491, 4.773, 18.743], [2.38, 2.764, 11.292], [8.961, 1.141, 9.144], [2.65, 5.409, 5.347], [6.499, 6.269, 8.317], [5.471, 2.33, 10.156], [4.184, 0.282, 5.769], [2.167, 3.931, 5.888], [1.026, 5.732, 9.475], [8.343, 9.506, 7.786], [10.048, 2.59, 7.221], [7.656, 6.891, 9.296], [4.631, 4.166, 11.818], [9.527, 10.202, 8.683], [8.015, 5.877, 10.466], [0.786, 3.398, 5.185], [3.131, 4.202, 11.197], [1.599, 1.648, 12.165], [10.079, 9.551, 10.046], [3.601, 8.928, 10.468], [0.638, 5.62, 11.073], [2.064, 4.099, 7.523], [9.824, 10.338, 11.465], [2.483, 0.33, 12.339], [1.741, 9.798, 5.549], [8.514, 4.362, 10.663], [8.673, 8.107, 6.991], [3.147, 9.31, 7.747], [8.159, 7.995, 12.606], [5.89, 9.252, 12.306], [7.307, 8.955, 11.567], [3.262, 2.797, 5.484], [2.335, 5.307, 8.594], [7.198, 8.238, 10.105], [5.829, 2.13, 12.906], [5.816, 3.029, 11.594], [5.382, 7.473, 14.7], [0.245, 10.005, 6.083], [4.035, 2.647, 23.924], [10.456, 2.62, 20.277], [10.365, 9.375, 12.645], [1.594, 2.646, 23.985], [3.895, 1.011, 19.905], [2.743, 4.396, 23.559], [9.243, 7.895, 21.97], [6.31, 9.504, 18.584], [0.155, 6.145, 22.46], [9.284, 9.651, 23.921], [5.207, 6.076, 20.214], [7.488, 7.663, 18.571], [2.545, 9.41, 19.678], [2.63, 6.148, 19.96], [7.872, 9.666, 20.066], [9.283, 2.65, 23.923], [6.842, 2.648, 23.978], [2.742, 0.895, 23.558], [6.523, 0.898, 22.16], [2.582, 2.689, 20.156], [7.989, 4.397, 23.552], [9.147, 4.28, 19.769], [1.594, 9.644, 23.983], [0.156, 2.647, 22.454], [9.246, 0.904, 21.967], [6.527, 2.666, 18.443], [9.05, 0.812, 19.858], [3.564, 4.818, 14.651], [7.559, 0.712, 14.995], [2.569, 1.007, 18.298], [2.742, 7.894, 23.56], [0.437, 4.282, 15.271], [9.16, 8.01, 19.779], [5.405, 6.148, 22.45], [6.519, 4.398, 22.161], [7.99, 7.897, 23.552], [4.931, 5.796, 16.631], [1.287, 2.653, 18.55], [3.995, 0.898, 21.973], [4.906, 7.925, 18.392], [6.843, 6.148, 23.976], [4.036, 9.65, 23.93], [3.7, 7.761, 19.956], [3.994, 7.902, 21.974], [3.809, 4.083, 16.504], [7.992, 0.898, 23.55], [1.271, 0.897, 22.169], [0.158, 9.645, 22.454], [9.86, 6.14, 20.213], [3.669, 4.415, 19.882], [7.786, 2.853, 16.828], [5.405, 2.647, 22.452], [5.151, 2.622, 20.354], [5.045, 4.103, 18.344], [2.508, 4.202, 18.099], [1.269, 4.398, 22.173], [1.596, 6.145, 23.991], [4.038, 6.148, 23.927], [5.084, 9.697, 20.303], [6.844, 9.648, 23.978], [10.123, 3.805, 18.04], [10.414, 9.712, 20.316], [9.24, 4.404, 21.968], [3.992, 4.402, 21.97], [9.284, 6.147, 23.932], [5.254, 0.984, 18.409], [1.271, 7.892, 22.172], [3.767, 9.369, 12.457], [5.404, 9.648, 22.455], [6.027, 6.151, 18.282], [2.384, 7.05, 16.003], [6.521, 7.899, 22.162], [4.98, 2.489, 16.112], [10.12, 1.973, 15.642], [6.233, 9.351, 14.598], [4.334, 10.204, 14.37], [9.5, 9.582, 16.139], [6.643, 2.668, 14.722], [7.827, 0.575, 18.042], [7.9, 2.509, 19.9], [8.06, 4.256, 14.712], [10.451, 0.874, 18.238], [3.7, 6.712, 14.761], [1.205, 9.817, 18.386], [8.838, 0.722, 16.354], [9.211, 4.349, 16.14], [0.301, 7.616, 16.105], [2.183, 2.489, 16.161], [9.282, 6.077, 16.631], [1.893, 9.572, 16.737], [1.337, 2.317, 13.627], [8.176, 10.357, 11.554], [0.06, 8.253, 18.28], [10.148, 7.277, 14.229], [5.745, 9.747, 16.646], [3.933, 0.474, 16.334]]}, "structure_after_r2SCAN": {"cell_angstrom": [10.5, 10.5, 29.0], "elements": "O O O O O Si Si O O O O O O O Si O O Si O O O Si Si Si Si O O Si O O O Si O Si O O O O O O O Si O O O Si O Si O O Si Si O O Si O Si O O Si Si O O O Si O Si O O Si O Si O O O O Hf Hf O Hf Hf O O O O O O O O Hf O O Hf Hf O Hf O Hf Hf O O O Hf O Hf Hf O Hf O Hf O O O O Hf O Hf Hf O Hf O Hf O Hf O O O O O O O O O O O O O O O Hf Hf Hf O O O O Lu O O Lu O O O O Nb Nb Nb Nb Lu O O O O O O O O Lu", "tags": "000100001100000111100001011101001111100100100110101111101101001110011110211212212211111222212122211111211222112122121222111211122212112221212112111111111111111111111111", "positions_angstrom": [[8.595, 2.858, 5.009], [7.49, 2.323, 7.319], [4.572, 2.184, 7.604], [0.038, 6.916, 11.572], [8.938, 7.068, 8.26], [7.246, 3.088, 5.91], [4.482, 1.883, 6.014], [7.182, 4.684, 6.193], [7.364, 3.582, 11.51], [5.361, 10.39, 8.831], [0.291, 10.341, 7.674], [3.583, 8.041, 5.557], [9.866, 8.601, 5.967], [5.073, 6.066, 6.121], [10.054, 2.414, 5.611], [9.994, 4.388, 11.322], [2.03, 5.097, 11.834], [4.754, 1.42, 9.01], [3.286, 0.816, 9.479], [5.875, 2.416, 5.33], [7.478, 7.368, 6.159], [3.532, 6.531, 6.161], [8.811, 2.454, 8.241], [3.831, 9.782, 9.139], [6.568, 6.095, 6.696], [8.672, 3.728, 9.185], [0.282, 1.109, 11.531], [1.163, 2.357, 15.084], [2.935, 6.519, 7.682], [3.385, 4.661, 9.649], [10.207, 0.818, 5.273], [3.209, 9.513, 6.145], [3.31, 7.387, 13.161], [9.887, 7.741, 12.798], [7.685, 4.301, 18.639], [2.509, 2.637, 11.26], [8.974, 1.142, 9.156], [2.65, 5.409, 5.347], [6.499, 6.269, 8.317], [5.527, 2.296, 10.115], [4.184, 0.282, 5.769], [2.167, 3.931, 5.888], [1.022, 5.686, 9.476], [8.343, 9.506, 7.786], [10.048, 2.59, 7.221], [7.674, 6.861, 9.291], [4.669, 4.122, 11.786], [9.527, 10.202, 8.683], [8.011, 5.849, 10.475], [0.786, 3.398, 5.185], [3.165, 4.119, 11.165], [1.782, 1.466, 12.1], [10.094, 9.492, 10.016], [3.766, 8.806, 10.406], [0.651, 5.522, 11.064], [2.064, 4.099, 7.523], [9.928, 10.242, 11.455], [2.654, 0.137, 12.278], [1.741, 9.798, 5.549], [8.509, 4.332, 10.661], [8.673, 8.107, 6.991], [3.147, 9.31, 7.747], [8.228, 7.939, 12.654], [5.988, 9.124, 12.293], [7.416, 8.903, 11.564], [3.262, 2.797, 5.484], [2.335, 5.307, 8.594], [7.28, 8.221, 10.108], [5.832, 2.018, 12.838], [5.839, 2.977, 11.562], [5.616, 7.007, 14.628], [0.245, 10.005, 6.083], [4.181, 2.166, 23.863], [10.617, 2.148, 20.225], [10.458, 9.266, 12.636], [1.74, 2.166, 23.923], [4.059, 0.541, 19.844], [2.889, 3.915, 23.498], [9.389, 7.415, 21.909], [6.489, 9.027, 18.524], [0.301, 5.664, 22.399], [9.43, 9.17, 23.859], [5.38, 5.605, 20.161], [7.666, 7.184, 18.522], [2.709, 8.93, 19.613], [2.806, 5.682, 19.893], [8.048, 9.195, 20.0], [9.429, 2.169, 23.861], [6.988, 2.167, 23.916], [2.888, 0.415, 23.496], [6.669, 0.417, 22.098], [2.744, 2.229, 20.1], [8.135, 3.916, 23.49], [9.311, 3.802, 19.707], [1.74, 9.163, 23.922], [0.302, 2.167, 22.393], [9.392, 0.423, 21.905], [6.704, 2.197, 18.355], [9.21, 0.35, 19.791], [3.746, 4.4, 14.582], [7.736, 0.3, 14.908], [2.726, 0.535, 18.256], [2.888, 7.414, 23.499], [0.62, 3.88, 15.315], [9.337, 7.531, 19.7], [5.551, 5.667, 22.389], [6.665, 3.917, 22.099], [8.136, 7.416, 23.491], [5.12, 5.353, 16.571], [1.469, 2.201, 18.488], [4.141, 0.417, 21.911], [5.088, 7.456, 18.334], [6.989, 5.668, 23.914], [4.182, 9.169, 23.868], [3.871, 7.292, 19.888], [4.14, 7.421, 21.912], [3.996, 3.663, 16.425], [8.138, 0.417, 23.488], [1.417, 0.416, 22.107], [0.304, 9.164, 22.392], [10.017, 5.665, 20.168], [3.845, 3.945, 19.811], [7.995, 2.388, 16.774], [5.551, 2.167, 22.39], [5.31, 2.149, 20.298], [5.227, 3.646, 18.289], [2.695, 3.749, 18.039], [1.415, 3.918, 22.112], [1.742, 5.664, 23.929], [4.184, 5.667, 23.865], [5.252, 9.227, 20.246], [6.99, 9.168, 23.917], [10.304, 3.362, 18.003], [10.58, 9.247, 20.251], [9.386, 3.923, 21.906], [4.138, 3.921, 21.909], [9.43, 5.666, 23.87], [5.412, 0.518, 18.35], [1.417, 7.411, 22.11], [3.899, 9.135, 12.407], [5.55, 9.168, 22.393], [6.202, 5.682, 18.218], [2.602, 6.64, 15.869], [6.667, 7.418, 22.1], [5.197, 2.074, 16.07], [10.33, 1.514, 15.578], [6.426, 8.902, 14.534], [4.499, 9.821, 14.364], [9.651, 9.16, 16.134], [6.826, 2.258, 14.62], [7.987, 0.136, 17.988], [8.06, 2.048, 19.833], [8.226, 3.869, 14.706], [10.615, 0.431, 18.181], [3.907, 6.303, 14.617], [1.359, 9.364, 18.331], [9.003, 0.308, 16.29], [9.374, 3.955, 16.131], [0.516, 7.212, 16.046], [2.368, 2.044, 16.133], [9.462, 5.688, 16.588], [2.013, 9.105, 16.675], [1.544, 2.075, 13.588], [8.282, 10.301, 11.6], [0.238, 7.774, 18.227], [10.251, 7.099, 14.181], [5.951, 9.299, 16.592], [4.138, 0.076, 16.289]]}, "run_times": ["melt and quench of 2 cells with the learned potential PET-MAD, 64 runs (168 atoms): 2,389 to 7,216 s each on 4 vCPUs (AMD EPYC, Intel Xeon).", "r²SCAN relaxation, 128 runs (168 atoms): 129 to 948 s each on 16 vCPUs (AMD EPYC, Intel Xeon).", "HSE06 single point, 4 runs (168 atoms): 418 to 875 s each on 16 vCPUs (AMD EPYC, Intel Xeon)."]}